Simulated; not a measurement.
{"subject": "A step of wet etching: the Si–N bond of SiCl(OH)₂–NHSiH₃, attacked in water by two HF, with 3 further water molecules", "context": "The cluster is a free molecule that stands for one site of nitride with leftover Cl, with no lattice to hold it. The etchant is met in concentrated HF. Clusters and etchants are crossed systematically, so this needn't be a workable etch, and one step's rate isn't a film's etch rate.", "cluster_smiles": "O[Si:1](O)(Cl)[NH:2][SiH3]", "etchant_smiles": "[FH:3].F", "numbered_atoms": "1 is the centre, 2 leaves it, and 3 or an atom like it attacks. Protons on N, O, S and halogens are free to move, so the names are of the starting forms.", "total_charge": 0, "method": {"search": "A learned potential (OrbMol-v2), with a correction for the solvent that we fitted to DFT, searched at random for the complexes, intermediates and saddles, with protons passing directly or by way of the other molecules. It kept only paths on which the named etchant breaks the named bond, though a water may bind the centre too, and which leave the cluster's other bonds whole. So an attack by another of the molecules, on another bond or on a capping group may be faster. Most of that search ran on a quicker network that we taught to copy the potential, which then refined the lowest. All structures are closed shells, so no path by way of radicals, or of the solid's own electrons and holes, was searched.", "structures_and_vibrations": "B3LYP-D4 in PySCF, in a C-PCM continuum of water with SMD's radii (but at least 2 Å for metals), then converged the lowest candidates, followed each saddle downhill to both its ends by relaxations in short steps, and gave the vibrations, by differences of its forces. Its basis is def2-SVP on H to F, and def2-TZVP on heavier atoms without the main groups' f functions, with diffuse functions on N, chalcogens and halogens. Every structure, vibration and energy here is from DFT or beyond. ", "energies": "Final energies are single points by PySCF, in the def2-TZVPD basis with density fitting, in SMD's continuum of water at 25 °C, with SMD18's radii for Br and I and at least 2 Å for each metal. Elements past Kr have def2's scalar-relativistic core potentials, and there is no other relativity, no spin–orbit coupling and no counterpoise correction. The second continuum is C-PCM, with 1.2 times the van der Waals radii (1.32 Å for H, and at least 2.4 Å for metals) and no surface tensions. The values in a vacuum are on the same structures. There most ions with two or more negative charges don't bind their last electrons, which only the basis holds in. CCSD(T) is a composite estimate of its basis limit in a vacuum, with ωB97M-V's solvation energy added: Hartree–Fock in quadruple zeta, MP2's correlation extrapolated from triple and quadruple zeta (both by PySCF), and Psi4's DLPNO-CCSD(T) less its local MP2 in triple zeta, with its normal cut-offs, but for a tight one on pairs and looser ones on triples. The bases are jun-cc-pV(n+d)Z for H, B to F and Al to Cl, cc-pwCVnZ for the d block, and aug-cc-pwCVnZ less its highest diffuse shell for the heavier p block, with core potentials from Cu on. The d block's outer cores and the heavier p block's d shells are correlated, and other cores are frozen. On 14 small reactions of ours, the local approximation was 0.014 eV (0.6% of their mean size) from canonical CCSD(T) on average, and at most 0.04 eV (3%), and bound every complex a little too weakly.", "charges_and_bond_orders": "Charges, Wiberg's bond orders (both in intrinsic atomic orbitals) and frontier levels are ωB97M-V's in SMD. Atoms are numbered by their lines in that point's own structure, and angles are in degrees.", "free_energies": "A free energy adds to each method's energy the zero-point and thermal terms of a rigid rotor and harmonic oscillator, with Grimme's free-rotor entropy for soft modes, at 1 mol/L. Each state is the lowest arrangement that was found for it, with no symmetry number or entropy of conformers, so values are for one bond. Changes of conformer and of hydrogen bonds, the moves of protons away from an intermediate's centre or within the reactants' and products' complexes, and a metal's uptake of water are all taken to be fast.", "barriers_and_rates": "The barrier is the largest rise in free energy along the path, from the separate reactants, their complex, or any intermediate that is reached before that rise's top. B3LYP-D4, with estimated thermal terms, judges which minima off the path are so reached. But where such a minimum seemed deep enough to raise the barrier, and its way in lay within about 30 kJ/mol of that top, ωB97M-V at 25 °C settles it for all methods. Every method's barrier is along the path that is lowest by ωB97M-V, which needn't be its own lowest. Rates are Eyring's, with no tunnelling or recrossing. The continuum is that of pure water at 25 °C at every temperature, which is a rough stand-in for a hot or concentrated bath, and its own entropy is counted in the energy. Bringing molecules together costs a gas's entropy here, so a barrier from the separate reactants probably grows too fast with temperature, by roughly 15 kJ/mol in 100 K, and these rates give no reliable activation energy."}, "known_errors": "These calculations missed their check against measurements, in every method. On 31 measured rates of molecules in water, ωB97M-V's barriers are 13 kJ/mol (17%) off on average, which is over a hundredfold in rate. It orders 49 of 53 clearly different pairs of molecules' rates rightly, but its differences are about as far off as the measured ones are large. Against 19 etch rates of Si, Ge and their compounds, each taken as one site's barrier, it's 27 kJ/mol (30%) off, and orders only 16 of 21 clear pairs rightly, so it doesn't predict selectivities. Its 22 activation energies are 30 kJ/mol (51%) too low on average. No molecule tested an oxidation, fluoride's attack on Si, or any bond of Si or Ge but Si–O, and nothing tested HfO₂, ZrO₂, a low-k film or any III–V compound but AlN. For Si–N bonds, ωB97M-V's barriers are 38 kJ/mol (40%) too low on average against six etch rates of silicon nitride, and they wrongly make it faster than silica in dilute HF. In our own tests, three new searches in place of the one, with an earlier and less thorough way of following them up, moved 102 barriers by 4 kJ/mol (6%) on average, 13 of them by over 10, and by at most 26. Converging and vibrating the structures again in a triple-zeta basis on every atom moved 21 smaller cases' barriers by 1.2 kJ/mol (1.4%) on average, and by at most 4. The forces leave out the grid's response. Adding it, on a finer grid, moved 34 structures' free energies by 0.3 kJ/mol on average (0.4% of a typical barrier), and by at most 3.", "separate_reactants": {"about": "The zero of every level is the cluster alone at 1 mol/L, and the etchant together with its waters at 1 mol/L, each in the continuum. That leaves out the coming together of HF and HF from a dilute bath, whose free energy is +4 kJ/mol by ωB97M-V at 1 mol/L, from three waters round each.", "cluster": {"centre": "Si2", "centre's_charge": 1.75, "centre's_neighbours": [{"atoms": "Si2–N5", "group": "NH(Si), which leaves", "length_ang": 1.688, "bond_order": 0.81, "charge": -1.21, "hydrogen_bonds_accepted": 0}, {"atoms": "Si2–O1", "group": "OH", "length_ang": 1.632, "bond_order": 0.75, "charge": -0.9, "hydrogen_bonds_accepted": 0, "angle_from_the_leaving_atom": 106}, {"atoms": "Si2–O3", "group": "OH", "length_ang": 1.631, "bond_order": 0.77, "charge": -0.9, "hydrogen_bonds_accepted": 0, "angle_from_the_leaving_atom": 108}, {"atoms": "Si2–Cl4", "group": "Cl", "length_ang": 2.092, "bond_order": 0.81, "charge": -0.4, "hydrogen_bonds_accepted": 0, "angle_from_the_leaving_atom": 114}], "highest_filled_eV": -10.104, "lowest_empty_eV": 0.615}, "etchant_with_its_waters": {"molecules": "2 HF + 3 H₂O", "highest_filled_eV": -11.835}}, "mechanism": "associative: the centre takes a new group, and the bond breaks afterwards", "lowest_path_found": [{"point": "the reactants' complex", "molecules": "Si₂H₆NO₂Cl + HF₂⁻ + H₃O⁺ + 2 H₂O", "free_energy_at_25_C_kJ_per_mol": {"ωB97M-V": 26.6, "PBE0-D3(BJ)": 21.0, "r²SCAN-D4": 18.6, "LC-ωPBE-D3(BJ)": 25.9, "CCSD(T)": 32.3, "ωB97M-V in C-PCM": 32.3}, "energy_without_thermal_terms_by_ωB97M-V_kJ_per_mol": -34.9, "centre": "Si2", "centre's_charge": 1.73, "centre's_neighbours": [{"atoms": "Si2–N5", "group": "NH(Si), which leaves", "length_ang": 1.694, "bond_order": 0.81, "charge": -1.2, "hydrogen_bonds_accepted": 0}, {"atoms": "Si2–O1", "group": "OH", "length_ang": 1.637, "bond_order": 0.74, "charge": -0.9, "hydrogen_bonds_accepted": 1, "angle_from_the_leaving_atom": 109}, {"atoms": "Si2–O3", "group": "OH", "length_ang": 1.622, "bond_order": 0.8, "charge": -0.92, "hydrogen_bonds_accepted": 0, "angle_from_the_leaving_atom": 109}, {"atoms": "Si2–Cl4", "group": "Cl", "length_ang": 2.091, "bond_order": 0.81, "charge": -0.4, "hydrogen_bonds_accepted": 0, "angle_from_the_leaving_atom": 112}]}, {"point": "saddle 1", "what": "Between the two ends of its descents, Si2–F8 forms, H18 moves from F7 to O11 and H19 moves from F8 to O9.", "unstable_mode_per_cm": "179i", "that_mode_mostly_changes": ["Si2–F8", "F8–H19"], "free_energy_at_25_C_kJ_per_mol": {"ωB97M-V": 48.2, "PBE0-D3(BJ)": 52.4, "r²SCAN-D4": 43.9, "LC-ωPBE-D3(BJ)": 53.5, "CCSD(T)": 58.7, "ωB97M-V in C-PCM": 57.4}, "energy_without_thermal_terms_by_ωB97M-V_kJ_per_mol": -22.4, "centre": "Si2", "centre's_charge": 1.73, "centre's_neighbours": [{"atoms": "Si2–N5", "group": "NH(Si), which leaves", "length_ang": 1.704, "bond_order": 0.81, "charge": -1.19, "hydrogen_bonds_accepted": 0}, {"atoms": "Si2–O1", "group": "OH", "length_ang": 1.646, "bond_order": 0.75, "charge": -0.91, "hydrogen_bonds_accepted": 0, "angle_from_the_leaving_atom": 124}, {"atoms": "Si2–O3", "group": "OH", "length_ang": 1.651, "bond_order": 0.7, "charge": -0.88, "hydrogen_bonds_accepted": 1, "angle_from_the_leaving_atom": 118}, {"atoms": "Si2–Cl4", "group": "Cl", "length_ang": 2.157, "bond_order": 0.72, "charge": -0.47, "hydrogen_bonds_accepted": 0, "angle_from_the_leaving_atom": 99}, {"atoms": "Si2–F8", "group": "F", "length_ang": 2.24, "bond_order": 0.18, "charge": -0.61, "hydrogen_bonds_accepted": 1, "angle_from_the_leaving_atom": 80}], "other_changing_bonds": [{"atoms": "F7–H18", "length_ang": 1.061, "bond_order": 0.49}, {"atoms": "F8–H19", "length_ang": 1.293, "bond_order": 0.28}, {"atoms": "O9–H19", "length_ang": 1.09, "bond_order": 0.55}, {"atoms": "O11–H18", "length_ang": 1.317, "bond_order": 0.33}]}, {"point": "intermediate 1", "what": "an adduct", "molecules": "Si₂H₆NO₂ClF⁻ + HF + H₃O⁺ + 2 H₂O", "free_energy_at_25_C_kJ_per_mol": {"ωB97M-V": 11.5, "PBE0-D3(BJ)": 13.3, "r²SCAN-D4": 4.6, "LC-ωPBE-D3(BJ)": 17.9, "CCSD(T)": 17.3, "ωB97M-V in C-PCM": 17.6}, "energy_without_thermal_terms_by_ωB97M-V_kJ_per_mol": -61.4, "centre": "Si2", "centre's_charge": 1.78, "centre's_neighbours": [{"atoms": "Si2–N5", "group": "NH(Si), which leaves", "length_ang": 1.71, "bond_order": 0.81, "charge": -1.18, "hydrogen_bonds_accepted": 0}, {"atoms": "Si2–O1", "group": "OH", "length_ang": 1.687, "bond_order": 0.66, "charge": -0.85, "hydrogen_bonds_accepted": 1, "angle_from_the_leaving_atom": 123}, {"atoms": "Si2–O3", "group": "OH", "length_ang": 1.679, "bond_order": 0.68, "charge": -0.86, "hydrogen_bonds_accepted": 1, "angle_from_the_leaving_atom": 123}, {"atoms": "Si2–Cl4", "group": "Cl", "length_ang": 2.375, "bond_order": 0.5, "charge": -0.6, "hydrogen_bonds_accepted": 0, "angle_from_the_leaving_atom": 90}, {"atoms": "Si2–F7", "group": "F", "length_ang": 1.714, "bond_order": 0.47, "charge": -0.61, "hydrogen_bonds_accepted": 1, "angle_from_the_leaving_atom": 92}], "imaginary_modes_counted_as_real_per_cm": ["24i"]}, {"point": "saddle 2", "what": "Between the two ends of its descents, H25 moves from O11 to N5.", "unstable_mode_per_cm": "952i", "that_mode_mostly_changes": ["N5–H25", "O11–H25"], "free_energy_at_25_C_kJ_per_mol": {"ωB97M-V": 15.9, "PBE0-D3(BJ)": 16.4, "r²SCAN-D4": 9.7, "LC-ωPBE-D3(BJ)": 18.3, "CCSD(T)": 19.0, "ωB97M-V in C-PCM": 18.5}, "energy_without_thermal_terms_by_ωB97M-V_kJ_per_mol": -47.4, "centre": "Si2", "centre's_charge": 1.81, "centre's_neighbours": [{"atoms": "Si2–N5", "group": "NH(Si), which leaves", "length_ang": 1.791, "bond_order": 0.63, "charge": -1.07, "hydrogen_bonds_accepted": 1}, {"atoms": "Si2–O1", "group": "OH", "length_ang": 1.65, "bond_order": 0.76, "charge": -0.9, "hydrogen_bonds_accepted": 0, "angle_from_the_leaving_atom": 120}, {"atoms": "Si2–O3", "group": "OH", "length_ang": 1.682, "bond_order": 0.67, "charge": -0.82, "hydrogen_bonds_accepted": 1, "angle_from_the_leaving_atom": 117}, {"atoms": "Si2–Cl4", "group": "Cl", "length_ang": 2.349, "bond_order": 0.5, "charge": -0.56, "hydrogen_bonds_accepted": 0, "angle_from_the_leaving_atom": 88}, {"atoms": "Si2–F8", "group": "F", "length_ang": 1.68, "bond_order": 0.52, "charge": -0.64, "hydrogen_bonds_accepted": 0, "angle_from_the_leaving_atom": 92}], "other_changing_bonds": [{"atoms": "N5–H25", "length_ang": 1.304, "bond_order": 0.41}, {"atoms": "O11–H25", "length_ang": 1.215, "bond_order": 0.42}]}, {"point": "intermediate 2", "what": "an adduct", "molecules": "Si₂H₇NO₂ClF + HF + 3 H₂O", "free_energy_at_25_C_kJ_per_mol": {"ωB97M-V": -18.8, "PBE0-D3(BJ)": -12.9, "r²SCAN-D4": -18.3, "LC-ωPBE-D3(BJ)": -12.8, "CCSD(T)": -17.8, "ωB97M-V in C-PCM": -20.0}, "energy_without_thermal_terms_by_ωB97M-V_kJ_per_mol": -90.7, "centre": "Si2", "centre's_charge": 1.8, "centre's_neighbours": [{"atoms": "Si2–N5", "group": "NH₂(Si), which leaves", "length_ang": 1.898, "bond_order": 0.48, "charge": -0.96, "hydrogen_bonds_accepted": 0}, {"atoms": "Si2–O1", "group": "OH", "length_ang": 1.648, "bond_order": 0.74, "charge": -0.9, "hydrogen_bonds_accepted": 0, "angle_from_the_leaving_atom": 89}, {"atoms": "Si2–O3", "group": "OH", "length_ang": 1.659, "bond_order": 0.71, "charge": -0.87, "hydrogen_bonds_accepted": 1, "angle_from_the_leaving_atom": 90}, {"atoms": "Si2–Cl4", "group": "Cl", "length_ang": 2.317, "bond_order": 0.58, "charge": -0.56, "hydrogen_bonds_accepted": 0, "angle_from_the_leaving_atom": 179}, {"atoms": "Si2–F8", "group": "F", "length_ang": 1.628, "bond_order": 0.59, "charge": -0.59, "hydrogen_bonds_accepted": 0, "angle_from_the_leaving_atom": 90}]}, {"point": "saddle 3", "what": "Between the two ends of its descents, Si2–N5 breaks.", "unstable_mode_per_cm": "56i", "that_mode_mostly_changes": ["Si2–N5"], "free_energy_at_25_C_kJ_per_mol": {"ωB97M-V": 1.3, "PBE0-D3(BJ)": 10.1, "r²SCAN-D4": -1.0, "LC-ωPBE-D3(BJ)": 9.8, "CCSD(T)": 4.4, "ωB97M-V in C-PCM": 5.9}, "energy_without_thermal_terms_by_ωB97M-V_kJ_per_mol": -63.4, "centre": "Si2", "centre's_charge": 1.8, "centre's_neighbours": [{"atoms": "Si2–N5", "group": "NH₂(Si), which leaves", "length_ang": 2.667, "bond_order": 0.13, "charge": -1.0, "hydrogen_bonds_accepted": 0}, {"atoms": "Si2–O1", "group": "OH", "length_ang": 1.613, "bond_order": 0.81, "charge": -0.91, "hydrogen_bonds_accepted": 0, "angle_from_the_leaving_atom": 82}, {"atoms": "Si2–O3", "group": "OH", "length_ang": 1.625, "bond_order": 0.76, "charge": -0.9, "hydrogen_bonds_accepted": 1, "angle_from_the_leaving_atom": 76}, {"atoms": "Si2–Cl4", "group": "Cl", "length_ang": 2.079, "bond_order": 0.83, "charge": -0.37, "hydrogen_bonds_accepted": 0, "angle_from_the_leaving_atom": 81}, {"atoms": "Si2–F8", "group": "F", "length_ang": 1.631, "bond_order": 0.58, "charge": -0.6, "hydrogen_bonds_accepted": 0, "angle_from_the_leaving_atom": 178}], "other_imaginary_modes_counted_as_real_per_cm": ["31i"]}, {"point": "the products' complex", "molecules": "SiH₂O₂ClF₂⁻ + SiH₆N⁺ + 3 H₂O", "free_energy_at_25_C_kJ_per_mol": {"ωB97M-V": -71.9, "PBE0-D3(BJ)": -62.5, "r²SCAN-D4": -71.7, "LC-ωPBE-D3(BJ)": -57.7, "CCSD(T)": -74.1, "ωB97M-V in C-PCM": -75.0}, "energy_without_thermal_terms_by_ωB97M-V_kJ_per_mol": -148.4, "centre": "Si2", "centre's_charge": 1.9, "centre's_neighbours": [{"atoms": "Si2–N5", "group": "NH₃(Si), which leaves", "length_ang": 3.827, "bond_order": 0, "charge": -0.8, "hydrogen_bonds_accepted": 0}, {"atoms": "Si2–O1", "group": "OH", "length_ang": 1.654, "bond_order": 0.72, "charge": -0.88, "hydrogen_bonds_accepted": 1}, {"atoms": "Si2–O3", "group": "OH", "length_ang": 1.654, "bond_order": 0.72, "charge": -0.89, "hydrogen_bonds_accepted": 1}, {"atoms": "Si2–Cl4", "group": "Cl", "length_ang": 2.428, "bond_order": 0.47, "charge": -0.63, "hydrogen_bonds_accepted": 0}, {"atoms": "Si2–F7", "group": "F", "length_ang": 1.618, "bond_order": 0.61, "charge": -0.59, "hydrogen_bonds_accepted": 0}, {"atoms": "Si2–F8", "group": "F", "length_ang": 1.668, "bond_order": 0.52, "charge": -0.61, "hydrogen_bonds_accepted": 1}]}], "barrier": {"at_25_C_kJ_per_mol": {"ωB97M-V": 48.2, "PBE0-D3(BJ)": 52.4, "r²SCAN-D4": 43.9, "LC-ωPBE-D3(BJ)": 53.5, "CCSD(T)": 58.7, "ωB97M-V in C-PCM": 57.4}, "range_over_the_methods_kJ_per_mol": 14.8, "that_range_as_percent_of_ωB97M-V's_barrier": 31, "by_ωB97M-V_it_runs": "from the separate reactants to saddle 1", "its_parts_by_ωB97M-V_kJ_per_mol": {"energy_in_a_vacuum": 13.4, "the_continuum": -35.9, "zero_point_energy": 11.3, "thermal_enthalpy": -3.4, "minus_T_times_entropy": 62.7}, "the_same_rise_by_the_structures'_B3LYP-D4_kJ_per_mol": 54.4}, "rates": [{"celsius": 25, "barrier_by_ωB97M-V_kJ_per_mol": 48.2, "log10_of_the_rate_per_second_with_1_mol_per_L_of_etchant_with_its_parts_together": {"ωB97M-V": 4.4, "PBE0-D3(BJ)": 3.6, "r²SCAN-D4": 5.1, "LC-ωPBE-D3(BJ)": 3.4, "CCSD(T)": 2.5, "ωB97M-V in C-PCM": 2.7}}, {"celsius": 80, "barrier_by_ωB97M-V_kJ_per_mol": 59.9, "log10_of_the_rate_per_second_with_1_mol_per_L_of_etchant_with_its_parts_together": {"ωB97M-V": 4.0, "PBE0-D3(BJ)": 3.4, "r²SCAN-D4": 4.6, "LC-ωPBE-D3(BJ)": 3.2, "CCSD(T)": 2.5, "ωB97M-V in C-PCM": 2.6}}], "net_reaction": {"about": "That bond's reaction with the neutral reagent, between separate molecules in the continuum with no explicit water, each at 1 mol/L but for water, which is pure. Against eight measured equilibria, ωB97M-V's net reactions are 28 kJ/mol (109%) too favourable for the four in which HF replaces a borate's OH, and 6 (47%) off on average for the rest. Against the NBS tables (Wagman et al., J. Phys. Chem. Ref. Data 11, Suppl. 2, 1982), ωB97M-V in SMD hydrates a lone HF 14 kJ/mol (43%) too weakly, and a water 4 kJ/mol (16%) too strongly, which by itself makes the side with HF too high.", "smiles": "F + O[Si](O)(Cl)N[SiH3] >> N[SiH3] + O[Si](O)(F)Cl", "free_energy_at_25_C_kJ_per_mol": {"ωB97M-V": -61.2, "PBE0-D3(BJ)": -57.0, "r²SCAN-D4": -66.9, "LC-ωPBE-D3(BJ)": -55.8, "CCSD(T)": -60.9, "ωB97M-V in C-PCM": -62.5}, "energy_without_thermal_terms_by_ωB97M-V_kJ_per_mol": -55.2}, "other_saddles_or_held_points": {"about": "These are the structures' own B3LYP-D4 energies, with no thermal terms, above the reactants' complex. None is on the paths above.", "list": [{"between": ["intermediate 1", "an adduct"], "is_a_saddle": true, "energy_kJ_per_mol": 8.8, "changing_bonds_ang": ["O–H 1.21", "F–H 1.07", "O–H 1.30", "O–H 1.21"]}, {"between": ["intermediate 2", "an adduct"], "is_a_saddle": true, "energy_kJ_per_mol": 15.1, "changing_bonds_ang": ["Si–O 2.36"]}, {"between": ["intermediate 2", "an adduct"], "is_a_saddle": true, "energy_kJ_per_mol": 30.8, "changing_bonds_ang": ["O–H 1.33", "N–H 1.37", "F–H 1.05", "O–H 1.17", "O–H 1.03", "O–H 1.53"]}, {"between": ["the reactants' complex", "intermediate 2"], "is_a_saddle": true, "energy_kJ_per_mol": 31.5, "changing_bonds_ang": ["Si–F 2.36"]}, {"between": ["the reactants' complex", "an adduct"], "is_a_saddle": true, "energy_kJ_per_mol": 43.4, "changing_bonds_ang": ["Si–O 2.24"]}, {"between": ["an adduct", "an adduct"], "is_a_saddle": true, "energy_kJ_per_mol": 59.7, "changing_bonds_ang": ["Si–F 2.37", "F–H 1.09", "O–H 1.26"]}]}, "starts_in_the_search": 8708, "series": ["Si(OH)₂R–NHSiH₃, in which what changes is the group R on the centre", "SiCl(OH)₂–NHSiH₃ with each etchant"], "structures_ang": {"the separate cluster": ["O 1.765 0.213 0.268", "Si 0.550 0.442 -0.798", "O 0.817 -0.125 -2.304", "Cl 0.283 2.509 -0.977", "N -0.790 -0.360 -0.156", "Si -1.158 -0.735 1.505", "H 2.536 0.800 0.277", "H 1.335 0.393 -2.939", "H -1.511 -0.622 -0.831", "H -2.620 -0.955 1.602", "H -0.752 0.394 2.377", "H -0.455 -1.956 1.975"], "the reactants' complex": ["O 0.346 -1.089 -0.099", "Si -1.136 -0.616 -0.607", "O -1.643 0.810 -0.024", "Cl -0.882 -0.407 -2.672", "N -2.267 -1.816 -0.218", "Si -1.981 -3.473 0.234", "F 0.882 -0.663 2.412", "F 1.575 1.523 2.457", "O -0.341 3.069 -0.827", "O 2.543 0.188 -1.149", "O 1.986 2.309 0.153", "H 0.549 -0.990 0.872", "H -1.210 1.648 -0.324", "H -0.682 3.903 -0.462", "H -1.308 -3.573 1.553", "H -3.300 -4.143 0.302", "H -1.122 -4.161 -0.763", "H 1.211 0.371 2.450", "H -3.251 -1.556 -0.314", "H 1.115 2.639 -0.230", "H -0.340 3.189 -1.791", "H 3.369 -0.230 -0.860", "H 1.818 -0.402 -0.832", "H 1.810 2.003 1.125", "H 2.258 1.468 -0.386"], "saddle 1": ["O 1.453 0.514 -2.389", "Si 1.530 0.700 -0.755", "O 1.239 -0.718 0.040", "Cl 3.683 0.761 -0.638", "N 1.172 2.157 0.051", "Si -0.335 2.964 0.356", "F -1.943 -2.953 -0.819", "F -0.690 0.769 -1.053", "O -2.087 -0.606 0.299", "O -0.351 -0.687 2.286", "O 0.395 -2.895 -1.240", "H 0.536 0.467 -2.706", "H 0.739 -0.680 0.889", "H 1.990 2.651 0.407", "H -1.030 3.457 -0.857", "H 0.046 4.164 1.153", "H -1.286 2.183 1.183", "H -0.899 -2.964 -1.008", "H -1.471 0.019 -0.346", "H -1.553 -0.688 1.144", "H -2.115 -1.517 -0.110", "H -0.301 -1.444 2.892", "H -0.333 0.105 2.849", "H 0.756 -2.095 -0.759", "H 0.855 -3.666 -0.870"], "intermediate 1": ["O 0.951 -0.596 1.039", "Si 0.589 -0.687 -0.606", "O -1.050 -0.608 -0.962", "Cl 0.284 -3.025 -0.316", "N 1.782 -0.988 -1.795", "Si 2.715 0.183 -2.671", "F 0.783 1.010 -0.753", "F -2.706 -0.089 2.612", "O -0.410 1.033 2.517", "O -0.380 2.935 0.827", "O -2.833 -1.554 0.760", "H 0.990 -1.462 1.474", "H -1.353 0.283 -1.202", "H 1.973 -1.963 -2.013", "H 3.611 -0.581 -3.577", "H 3.556 1.029 -1.787", "H 1.878 1.089 -3.498", "H 0.010 2.399 0.104", "H -2.766 -0.774 1.776", "H 0.161 0.370 1.988", "H -1.328 0.623 2.587", "H -1.252 3.212 0.502", "H -0.477 1.861 1.901", "H -2.165 -1.247 0.079", "H -2.563 -2.452 1.014"], "saddle 2": ["O -2.285 1.362 -2.014", "Si -1.326 0.783 -0.802", "O -0.470 1.802 0.227", "Cl 0.533 0.921 -2.232", "N -1.010 -0.973 -0.658", "Si -0.607 -2.031 -2.049", "F 1.880 2.444 0.533", "F -2.620 0.698 0.267", "O -0.171 0.051 3.205", "O 3.022 -0.077 0.398", "O 0.771 -1.287 1.093", "H -1.823 1.562 -2.842", "H -0.938 2.004 1.055", "H -1.802 -1.388 -0.152", "H -1.198 -1.522 -3.302", "H 0.854 -2.192 -2.155", "H -1.222 -3.337 -1.707", "H 0.937 2.181 0.359", "H 2.762 0.867 0.435", "H 1.638 -0.852 0.829", "H 0.119 0.976 3.171", "H -1.139 0.096 3.148", "H 3.716 -0.177 1.068", "H 0.441 -0.795 1.900", "H -0.061 -1.118 0.224"], "intermediate 2": ["O -2.130 -0.085 -1.884", "Si -0.829 0.852 -1.500", "O -0.731 1.802 -0.143", "Cl -1.701 2.629 -2.705", "N -0.089 -0.610 -0.543", "Si -0.121 -2.241 -1.321", "F 0.263 0.321 3.580", "F 0.458 0.855 -2.498", "O 1.199 1.622 1.805", "O 2.700 -0.039 0.243", "O -1.428 -1.101 1.944", "H -2.807 0.327 -2.441", "H -1.051 2.712 -0.250", "H -0.589 -0.702 0.372", "H -1.428 -2.855 -1.030", "H 0.974 -3.022 -0.705", "H 0.107 -2.079 -2.769", "H 0.474 1.761 1.148", "H 3.199 -0.764 0.650", "H -2.310 -0.701 1.984", "H -0.899 -0.614 2.612", "H 0.891 -0.385 -0.288", "H 3.311 0.367 -0.393", "H 0.686 0.892 2.814", "H 1.850 1.059 1.317"], "saddle 3": ["O 0.721 -1.116 1.552", "Si 1.536 -0.884 0.179", "O 1.451 0.552 -0.576", "Cl 1.685 -2.531 -1.080", "N -0.919 -0.856 -0.861", "Si -1.872 -2.323 -0.783", "F -1.886 -0.809 2.035", "F 3.059 -0.894 0.763", "O 3.648 1.920 -1.099", "O -2.418 1.455 1.508", "O -0.405 2.481 0.124", "H -0.256 -1.034 1.630", "H 0.264 1.800 -0.121", "H -0.646 -0.591 -1.807", "H -3.319 -2.038 -0.609", "H -1.671 -3.056 -2.057", "H -1.427 -3.185 0.336", "H 2.311 1.038 -0.758", "H -1.342 -0.034 -0.428", "H 4.320 1.828 -0.404", "H 4.084 1.598 -1.904", "H -3.200 1.504 0.935", "H -2.139 0.182 1.803", "H 0.082 3.141 0.640", "H -1.660 1.852 0.980"], "the products' complex": ["O -0.583 2.058 -1.647", "Si -0.166 0.693 -2.484", "O -0.505 -0.828 -1.931", "Cl -2.392 0.727 -3.454", "N -0.327 -1.005 0.941", "Si -1.608 -2.018 1.736", "F 0.385 0.856 -3.997", "F 1.369 0.665 -1.832", "O -0.277 1.832 1.136", "O 2.442 1.264 0.710", "O 2.376 -1.304 1.686", "H -1.476 2.384 -1.844", "H -1.384 -1.156 -2.180", "H 0.651 -1.256 1.235", "H -1.466 -1.799 3.187", "H -1.332 -3.414 1.345", "H -2.899 -1.532 1.214", "H -0.352 -1.078 -0.099", "H 1.578 1.574 1.056", "H 2.886 -1.882 1.099", "H -0.458 2.055 0.196", "H -0.425 0.017 1.145", "H 2.242 1.093 -0.229", "H -0.813 2.439 1.668", "H 2.533 -0.386 1.345"]}, "run_times": ["search by a learned potential (OrbMol-v2) plus a model of solvation (25 atoms): 668 s on 32 vCPUs (Intel Xeon).", "convergence of saddles, with the descents to their ends, by B3LYP-D4 in C-PCM water, in PySCF, 10 runs (25 atoms): 303 to 827 s each on 8 vCPUs (AMD EPYC, Intel Xeon).", "relaxation of the lowest candidates by B3LYP-D4 in C-PCM water, in PySCF, 5 runs (25 atoms): 114 to 706 s each on 8 vCPUs (AMD EPYC, Intel Xeon).", "vibrations by B3LYP-D4 in C-PCM water, in PySCF, 7 runs (25 atoms): 817 to 1,070 s each on 16 vCPUs (AMD EPYC, Intel Xeon).", "def2-TZVPD single points in PySCF, in four functionals in SMD water, and in ωB97M-V also in C-PCM and a vacuum, 15 runs (2 to 25 atoms): 11 to 1,448 s each on 4 vCPUs (AMD EPYC, Intel Xeon).", "search by a learned potential (OrbMol-v2) plus a model of solvation, 2 runs (12 to 13 atoms): 106 to 159 s each on 16 vCPUs (AMD EPYC).", "relaxation of the lowest candidates by B3LYP-D4 in C-PCM water, in PySCF, 5 runs (2 to 13 atoms): 12 to 201 s each on 4 vCPUs (AMD EPYC).", "vibrations by B3LYP-D4 in C-PCM water, in PySCF, 5 runs (2 to 13 atoms): 7 to 288 s each on 4 vCPUs (AMD EPYC, Intel Xeon).", "search by a learned potential (OrbMol-v2) plus a model of solvation, 3 runs (2 to 7 atoms): 11 to 127 s each on 4 vCPUs (AMD EPYC)."]}